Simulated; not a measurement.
{"material": "amorphous In₇₃Zn₂₇ oxide", "family": "amorphous oxide semiconductors", "design": {"base": "In", "second": "Zn", "second_percent": 27, "third": null, "third_percent": 0, "fourth": null, "fourth_percent": 0}, "nominal_atomic_percent": {"In": 30.87, "O": 57.72, "Zn": 11.42}, "method": "One cell of this glass, which learned potentials quenched from the melt and DFT then relaxed. One cell's values scatter about the glass's. Springs kept the hot anions from pairing. So fast a quench leaves more disorder than a real glass has, and the composition may really crystallise or unmix. VASP then calculated the cells in r²SCAN+rVV10 at one k-point, without spin. A learned potential proposes how the ions follow a strain or a field, and directions in which it slides are pinned. That can leave one cell's modulus a fifth too high. The moduli are Voigt's averages, an upper bound. Neighbours are counted within 1.32 times the cation's usual distance to its three nearest anions, and their means are over the cations. The mean bond length averages each kind of bond's median. The formation energy is from the elements' crystals and molecules, with no correction. The electrons' responses are plain r²SCAN's. The spectrum is of independent electrons on a finer mesh, with the empty bands raised by HSE06's shift. Tauc's line is fitted where α is 30,000 to 200,000 per cm, and no gap is given where it ends well below the cells' lowest transitions. The index is at 633 nm, from ε∞ in a finite field, with that spectrum's dispersion.", "check_against_measurements": {"summary": "Against measurements on dense films and bulk glasses of oxides and oxynitrides, this method's mean error, and its root-mean-square error in a change, were: density 1% low and 5% (45 cases); Young's modulus 18% low and 21% (29 cases); index 1% high and 3% (34 cases); dielectric constant κ 3% low and 37% (76 cases); Tauc gap 13% low and 23% (31 cases, and 1 with no value). Over amorphous materials of all sorts, they were 1% high and 2% for 50 bond lengths, and 1% high and 13% for 53 coordination numbers. No formation energy or thermal conductivity was compared.", "properties": {"density": {"bar": "met", "least_change_taken_as_resolved": "12%"}, "Young's modulus": {"bar": "missed, with an error in a change of 21% (23% among films), against a bar of 11% and 64% for predicting no change", "least_change_taken_as_resolved": "26%"}, "refractive index": {"bar": "missed, with an error in a change of 4.1% among films, against a bar of 3.5% and 19% for predicting no change", "least_change_taken_as_resolved": "7%"}, "dielectric constant κ": {"bar": "missed, with an error in a change of 37% (45% among films), against a bar of 15% and 90% for predicting no change", "least_change_taken_as_resolved": "57%"}, "mean bond length": {"bar": "missed, with an error in a change of 2.7% among films, against a bar of 2% and 22% for predicting no change", "least_change_taken_as_resolved": "4%"}, "mean coordination number": {"bar": "missed, with an error in a change of 13% (15% among films), against a bar of 10% and 69% for predicting no change", "least_change_taken_as_resolved": "17%"}}}, "atoms_in_the_cell": {"In": 30, "O": 56, "Zn": 11}, "density_g_per_cm3": 6.54, "youngs_modulus_gpa": 104.158, "mean_coordination": 5.146, "mean_bond_length_angstrom": 2.121, "formation_energy_ev_per_atom": -1.721, "static_dielectric_constant": 14.736, "bulk_modulus_gpa": 110.89, "shear_modulus_gpa": 38.765, "hse06_gap_between_levels_at_gamma_ev": 2.223, "failures": [], "structure_from_the_learned_potential": {"cubic_cell_side_angstrom": 10.895, "positions_angstrom": {"In": [[10.459, 3.052, 4.124], [8.346, 0.006, 5.219], [0.352, 1.131, 6.439], [2.381, 6.411, 2.047], [10.485, 8.436, 0.531], [6.364, 0.902, 2.205], [3.243, 7.354, 5.213], [1.573, 3.205, 1.565], [5.356, 6.233, 8.236], [3.319, 1.071, 4.64], [8.528, 6.009, 5.689], [0.607, 9.321, 3.699], [5.612, 6.402, 3.012], [7.622, 3.889, 2.869], [6.249, 2.763, 9.779], [6.272, 8.346, 5.833], [9.767, 0.455, 1.765], [6.807, 8.812, 0.103], [10.618, 5.422, 10.411], [0.911, 1.662, 9.552], [8.265, 8.708, 2.953], [2.496, 4.277, 4.602], [4.156, 0.415, 10.654], [8.448, 2.834, 7.311], [0.248, 9.117, 7.466], [4.043, 2.519, 7.495], [2.88, 4.613, 9.68], [7.412, 5.726, 0.276], [9.011, 10.814, 9.107], [8.595, 7.682, 8.471]], "O": [[0.274, 3.47, 10.805], [6.12, 6.998, 10.058], [6.884, 10.183, 6.45], [3.998, 7.623, 1.39], [3.708, 5.686, 3.584], [2.055, 7.936, 3.608], [7.171, 6.714, 7.259], [2.113, 8.486, 6.894], [4.641, 7.549, 6.776], [7.506, 9.351, 9.138], [5.315, 2.052, 0.676], [9.244, 4.712, 4.032], [7.057, 7.421, 1.762], [0.957, 5.377, 8.726], [5.987, 2.588, 3.408], [10.146, 7.73, 2.626], [5.524, 10.17, 1.006], [1.359, 0.129, 8.067], [6.395, 2.613, 6.749], [0.982, 4.784, 2.983], [1.392, 0.107, 4.896], [0.631, 10.006, 1.633], [3.926, 3.031, 5.517], [0.26, 1.859, 2.571], [8.672, 9.631, 0.991], [10.475, 2.368, 8.008], [7.049, 10.406, 3.551], [9.202, 1.911, 5.403], [0.98, 3.095, 5.641], [3.007, 2.717, 3.071], [2.32, 5.689, 6.124], [3.06, 4.551, 0.847], [5.006, 8.146, 4.097], [0.938, 6.795, 0.548], [3.706, 9.611, 9.556], [7.954, 7.776, 4.762], [9.96, 7.462, 6.946], [9.355, 4.63, 6.964], [6.078, 4.778, 1.659], [7.876, 3.976, 9.98], [9.982, 1.067, 10.591], [9.678, 10.281, 3.725], [9.696, 10.58, 6.969], [4.897, 4.199, 8.791], [10.325, 9.108, 9.411], [4.973, 1.3, 8.949], [3.643, 10.891, 2.883], [7.664, 1.436, 8.714], [2.329, 2.947, 8.574], [9.093, 6.826, 10.323], [4.015, 0.479, 6.56], [2.31, 1.376, 0.291], [9.098, 4.814, 1.34], [6.648, 5.157, 4.502], [3.406, 6.561, 9.136], [8.255, 2.01, 1.811]], "Zn": [[2.032, 0.371, 1.933], [3.125, 10.053, 7.73], [3.851, 7.926, 10.417], [10.191, 5.831, 2.664], [6.101, 0.626, 7.473], [5.814, 3.511, 5.152], [4.574, 3.427, 1.989], [0.368, 4.143, 7.321], [4.378, 9.166, 2.532], [1.989, 6.717, 7.743], [9.171, 2.918, 0.19]]}}, "structure_relaxed_by_dft": {"cubic_cell_side_angstrom": 10.871, "positions_angstrom": {"In": [[10.43, 3.053, 4.109], [8.298, 0.038, 5.206], [0.347, 1.132, 6.413], [2.377, 6.396, 2.028], [10.493, 8.437, 0.522], [6.304, 0.905, 2.225], [3.21, 7.33, 5.184], [1.563, 3.221, 1.545], [5.365, 6.179, 8.213], [3.324, 1.076, 4.641], [8.504, 5.993, 5.661], [0.586, 9.285, 3.689], [5.586, 6.406, 2.985], [7.598, 3.884, 2.857], [6.232, 2.745, 9.806], [6.239, 8.312, 5.812], [9.733, 0.462, 1.764], [6.81, 8.809, 0.095], [10.583, 5.422, 10.355], [0.919, 1.668, 9.526], [8.242, 8.697, 2.943], [2.49, 4.256, 4.597], [4.106, 0.399, 10.677], [8.427, 2.844, 7.341], [0.264, 9.107, 7.416], [4.089, 2.459, 7.486], [2.877, 4.582, 9.646], [7.388, 5.722, 0.265], [9.03, 10.789, 9.099], [8.595, 7.683, 8.428]], "O": [[0.275, 3.477, 10.765], [6.073, 7.004, 10.035], [6.85, 10.146, 6.428], [4.023, 7.578, 1.404], [3.699, 5.662, 3.58], [2.06, 7.932, 3.565], [7.167, 6.698, 7.248], [2.134, 8.472, 6.859], [4.63, 7.429, 6.721], [7.495, 9.354, 9.099], [5.269, 2.056, 0.698], [9.224, 4.711, 4.017], [7.05, 7.404, 1.747], [0.963, 5.359, 8.697], [5.966, 2.592, 3.419], [10.125, 7.723, 2.611], [5.517, 10.149, 0.999], [1.35, 0.124, 8.042], [6.393, 2.581, 6.764], [0.979, 4.783, 2.964], [1.388, 0.107, 4.853], [0.635, 9.998, 1.641], [3.924, 3.036, 5.526], [0.261, 1.858, 2.556], [8.661, 9.618, 0.97], [10.45, 2.369, 7.99], [7.018, 10.385, 3.549], [9.164, 1.934, 5.391], [0.982, 3.071, 5.621], [2.972, 2.706, 3.07], [2.182, 5.697, 6.063], [3.058, 4.557, 0.841], [4.98, 8.143, 4.086], [0.934, 6.775, 0.532], [3.666, 9.569, 9.569], [7.93, 7.761, 4.744], [9.958, 7.454, 6.891], [9.331, 4.631, 6.947], [6.06, 4.77, 1.64], [7.867, 3.978, 9.931], [9.983, 1.068, 10.58], [9.646, 10.269, 3.724], [9.662, 10.561, 6.943], [4.908, 4.16, 8.789], [10.334, 9.077, 9.373], [4.977, 1.245, 8.973], [3.668, 0.041, 2.857], [7.663, 1.432, 8.758], [2.363, 2.902, 8.553], [9.059, 6.828, 10.29], [4.002, 0.453, 6.54], [2.288, 1.388, 0.31], [9.063, 4.796, 1.331], [6.632, 5.161, 4.486], [3.418, 6.518, 9.103], [8.212, 1.999, 1.805]], "Zn": [[1.976, 0.46, 2.021], [3.132, 10.024, 7.736], [3.929, 7.862, 10.385], [10.17, 5.826, 2.65], [6.161, 0.524, 7.599], [5.822, 3.505, 5.171], [4.545, 3.445, 1.998], [0.377, 4.163, 7.262], [4.343, 9.159, 2.525], [1.996, 6.707, 7.728], [9.157, 2.916, 0.187]]}}, "run_times": ["melt and quench on the learned potential PET-MAD-S 1.6, 6 runs (97 to 99 atoms): 2,099 to 8,971 s each on 16 vCPUs (AMD EPYC, Intel Xeon).", "r²SCAN+rVV10 relaxation in VASP, 6 runs (97 to 99 atoms): 726 to 2,970 s each on 16 vCPUs (AMD EPYC).", "r²SCAN response to a field in VASP, 4 runs (97 atoms): 1,786 to 3,542 s each on 16 vCPUs (AMD EPYC).", "r²SCAN+rVV10 force constants in VASP, 4 runs (97 atoms): 1,324 to 1,796 s each on 16 vCPUs (AMD EPYC, Intel Xeon).", "r²SCAN+rVV10 elastic constants in VASP, 6 runs (97 to 99 atoms): 2,169 to 3,162 s each on 16 vCPUs (AMD EPYC, Intel Xeon).", "HSE06 levels in VASP, 4 runs (97 atoms): 224 to 611 s each on 16 vCPUs (AMD EPYC, Intel Xeon).", "r²SCAN optical spectrum in VASP, 4 runs (97 atoms): 1,102 to 2,479 s each on 16 vCPUs (AMD EPYC, Intel Xeon)."]}